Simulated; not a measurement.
{"formula": "CaBiMgO4", "space_group": "Imma", "property": "Bader charges", "method": {"name": "r²SCAN, with Bader's analysis of the density", "program": "our DFT code", "known_error": "In our tests on over 100 crystals, our DFT code's and VASP's mean charges of an element differed by 0.01 e in the median, and by about 0.3 e at most, in perchlorates, where our DFT code's match a calculation with all the electrons."}, "notes": ["Sites are numbered by element in the order of the structure's list, and are given only where an element's atoms differ by 0.05 e or more.", "A Bader charge is not an oxidation state: in a salt it's usually smaller, and in an alloy it also counts how the atoms share the space.", "Our own script averages the atoms' charges, and gives any maximum of the density on a bond between two like atoms of a non-metal or metalloid to those atoms.", "Electrons between the atoms, as in an electride, count as an atom's unless the density has a maximum there.", "The values leave out spin–orbit coupling."], "caution": "The crystal's structure or ground state is in some doubt; see the notes after the results.", "structure": {"cell": {"a": 6.532, "b": 6.873, "c": 8.967}, "sites": [["Ca", "4e", 0, 0.25, 0.6326], ["Bi", "4a", 0, 0, 0], ["Mg", "4c", 0.25, 0.25, 0.25], ["O", "8h", 0, 0.0385, 0.244], ["O", "8i", 0.2226, 0.25, 0.0118]], "relaxed_in": "r²SCAN", "starting_structure": "a calculated one from the Alexandria database"}, "values": {"mean_charges_e": {"Ca": 1.58, "Bi": 2.15, "Mg": 1.76, "O": -1.37}, "charges_of_unlike_sites_e": {"O1": -1.41, "O2": -1.33}, "mean_basin_volumes_Å3": {"Ca": 13.9, "Bi": 15.6, "Mg": 5.0, "O": 16.6}}, "ground_state": {"method": "r²SCAN", "program": "our DFT code", "energy_above_hull_meV_per_atom": 141, "magnetic_order": "none"}, "notes_on_the_results": {"notes": ["The remaining notes are on the crystal's structure and ground state.", "By the formula's charges, its Bi has a partly filled s shell, so in the real crystal those ions may split into two valences and open a gap. In our tests BaBiO₃, SrBiO₃ and BiO₂ were metals with one Bi site, but had gaps in lower forms with two."]}, "run_times": {"this_property": ["Our DFT code, r²SCAN single point with Bader charges (14 atoms, 8×8×8 k-mesh): 14 s on 16 vCPUs (Intel Xeon)."]}}